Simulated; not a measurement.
{"formula": "EuSe2", "space_group": "I4/mcm", "property": "relaxed structure and ground state", "method": {"name": "r²SCAN+rVV10", "program": "dft", "in_general": "The crystal is relaxed with density functional theory in a plane-wave PAW code, using r²SCAN+rVV10, with spin. That is r²SCAN, a meta-GGA functional, with the nonlocal rVV10 term for dispersion forces. DFT starts from a learned potential's guess (PET-MAD or PET-OMat) where that lies near the starting structure, and from the starting structure too where the guess goes far. A few collinear magnetic orders are tried wherever a moment survives, and the relaxation keeps the starting symmetry unless such an order lowers it. All this is at 0 K, for perfectly ordered crystals, without zero-point energy, spin–orbit coupling or a Hubbard U.", "caveats": ["r²SCAN can make the volume of a compound of divalent Eu 5% too small. It also binds trivalent Eu too weakly, by about 0.6 eV for each Eu atom beyond its usual error, in our test against measurement.", "The ground state's runs didn't search the filling of the open d or f shell, so a state of lower energy, perhaps with a gap, may have been missed."]}, "notes": ["r²SCAN can make the volume of a compound of divalent Eu 5% too small. It also binds trivalent Eu too weakly, by about 0.6 eV for each Eu atom beyond its usual error, in our test against measurement."], "caution": "Some of these results are doubtful; see the notes after them.", "structure": {"cell": {"a": 6.342, "c": 7.621}, "sites": [["Eu", "4a", 0, 0, 0.25], ["Se", "8h", 0.1367, 0.6367, 0]], "relaxed_in": "r²SCAN+rVV10", "starting_structure": "a calculated one from the Alexandria database", "before_relaxation": {"space_group": "I4/mcm", "cell": {"a": 6.371, "c": 7.768}, "sites": [["Eu", "4a", 0, 0, 0.25], ["Se", "8h", 0.1379, 0.6379, 0]]}}, "values": {"volume_Å3_per_atom": 25.54, "density_g_per_cm3": 6.72, "formation_energy_eV_per_atom": -1.592, "cohesive_energy_eV_per_atom": 4.19, "band_gap_eV": 0.0, "magnetic_order": "ferromagnetic", "net_spin_moment_μB_per_formula_unit": 7.0, "largest_atomic_spin_moment_μB": 6.79}, "notes_on_the_results": {"notes": ["Relaxed EuSe₂: space group I4/mcm, 6 atoms in the primitive cell, 25.54 Å³ per atom, 6.72 g/cm³", "Neighbours: Eu has 8 Se at 3.11 Å and 2 Eu at 3.81 Å [EuSe₈ square antiprism]. Se has 1 Se at 2.45 Å and 4 Eu at 3.11 Å.", "Formation energy: −1.592 eV per atom, from distorted bcc Eu (space group Cmme, antiferromagnetic in r²SCAN+rVV10) and trigonal Se (space group P3_121).", "Magnetism: undecided, since the lowest states are too close to rank with confidence. One has opposed spins and no net moment, and the results here are for another, which is ferromagnetic, with a net moment of 7.00 μB per formula unit (μ₀M = 1.065 T). The pairs that Se bridges at over 140° are Eu–Se–Eu at 5.88 Å (142°). The moments within atomic spheres, whose radii are about 0.4 of each atom's shortest bond and so grow with it, are Eu 6.79 μB.", "This is the lowest state found from seven collinear starts. On the structure relaxed from parallel spins, rougher runs with fewer k-points give the states these energies in meV per Eu, by the share of Eu–Eu pairs that are opposed: parallel, 0; none at 3.81 Å, half at 4.48 Å and half at 5.88 Å, +0.9; none at 3.81 Å, all at 4.48 Å and all at 5.88 Å, +1.5; half at 3.81 Å, half at 4.48 Å and half at 5.88 Å, +3.0. With the full k-points, and relaxed only where that promised a gain, the best other state lies 0.9 meV per Eu higher. The list leaves out further states, from +3.7 up.", "Band gap (r²SCAN+rVV10): none, as the valence and conduction bands overlap, by at least 0.27 eV. The density of states at the Fermi level, averaged over about 0.1 eV, is 0.16 per eV per atom. Its spin polarisation is 82%, in favour of the majority spin. It is on the verge of being a half-metal, and isn't counted as one: the minority spin has a gap of 0.96 eV, with the Fermi level within 0.05 eV of its upper edge. But r²SCAN puts europium's filled 4f states too high, which often closes a gap, and makes what is said of the two spins unreliable. The electrons here nearly fill whole bands, so the real crystal may well be a semiconductor."], "on_the_method": {"caveats": ["The density of states at the Fermi level, averaged over about 0.1 eV, is 0.16 per eV per atom. Its spin polarisation is 82%, in favour of the majority spin. It is on the verge of being a half-metal, and isn't counted as one: the minority spin has a gap of 0.96 eV, with the Fermi level within 0.05 eV of its upper edge. But r²SCAN puts europium's filled 4f states too high, which often closes a gap, and makes what is said of the two spins unreliable."]}}, "run_times": {"this_calculation": ["The learned potential PET-OMat, first guess at the structure, which DFT may not use (6 atoms): 10 s on 4 vCPUs (AMD EPYC).", "r²SCAN+rVV10 single point, 7 runs (spin-polarised): from 8 s (6 atoms, 75 k-points) to 17 s (6 atoms, 576 k-points) on 4 vCPUs (AMD EPYC), summing to 75 s.", "r²SCAN+rVV10 single point, 5 runs (12 atoms, spin-polarised): from 6 s (96 k-points, light settings) to 46 s (288 k-points) on 16 vCPUs (AMD EPYC), summing to 99 s.", "r²SCAN+rVV10 relaxation (6 atoms, 7×7×7 k-mesh, spin-polarised, 5 steps): 11 s on 16 vCPUs (AMD EPYC).", "r²SCAN+rVV10 single point with band energies, 6 runs (6 atoms, 576 k-points, spin-polarised): from 7 s (bands at 30 k-points) to 44 s (bands at 425 k-points) on 16 vCPUs (AMD EPYC), summing to 83 s.", "Together these used 57 vCPU-minutes."]}}